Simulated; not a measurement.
{"material": "amorphous La₄₇Ga₂₉W₁₄Si₁₀ oxide", "family": "optical oxide films and glasses", "design": {"base": "La", "second": "Ga", "second_percent": 29, "third": "W", "third_percent": 14, "fourth": "Si", "fourth_percent": 10}, "nominal_atomic_percent": {"Ga": 10.51, "La": 17.03, "O": 63.77, "Si": 3.62, "W": 5.07}, "method": "One cell of this glass, which learned potentials quenched from the melt and DFT then relaxed. One cell's values scatter about the glass's. Springs kept the hot anions from pairing. So fast a quench leaves more disorder than a real glass has, and the composition may really crystallise or unmix. VASP then calculated the cells in r²SCAN+rVV10 at one k-point, without spin. A cell counts as relaxed if no force is over 0.15 eV/Å. A learned potential proposes how the ions follow a strain or a field, and directions in which it slides are pinned. That can leave one cell's modulus a fifth too high. The moduli are Voigt's averages, an upper bound. Neighbours are counted within 1.32 times the cation's usual distance to its three nearest anions, and their means are over the cations. The mean bond length averages each kind of bond's median. The formation energy is from the elements' crystals and molecules, whose runs had their own cutoff and k-meshes, with no correction. The electrons' responses are plain r²SCAN's. The spectrum is of independent electrons on a finer mesh, with the empty bands raised by HSE06's shift. Tauc's line is fitted where α is 30,000 to 200,000 per cm, and no gap is given where it ends well below the cells' lowest transitions. The index is at 633 nm, from ε∞ in a finite field, with that spectrum's dispersion.", "check_against_measurements": {"summary": "Against measurements on dense films and bulk glasses of oxides and oxynitrides, this method's mean error, and its root-mean-square error in a change, were: density 1% low and 5% (45 cases); Young's modulus 18% low and 21% (29 cases); index 1% high and 3% (34 cases); dielectric constant κ 3% low and 37% (76 cases); Tauc gap 13% low and 23% (31 cases, and 1 with no value). Over amorphous materials of all sorts, they were 1% high and 2% for 50 bond lengths, and 1% high and 13% for 53 coordination numbers. No formation energy or thermal conductivity was compared.", "properties": {"density": {"bar": "met", "least_change_taken_as_resolved": "12%"}, "Young's modulus": {"bar": "missed, with an error in a change of 21% (23% among films), against a bar of 11% and 64% for predicting no change", "least_change_taken_as_resolved": "26%"}, "refractive index": {"bar": "missed, with an error in a change of 4.1% among films, against a bar of 3.5% and 19% for predicting no change", "least_change_taken_as_resolved": "7%"}, "dielectric constant κ": {"bar": "missed, with an error in a change of 37% (45% among films), against a bar of 15% and 90% for predicting no change", "least_change_taken_as_resolved": "57%"}, "Tauc gap": {"bar": "missed, with an error in a change of 23%, against a bar of 9% and 39% for predicting no change", "least_change_taken_as_resolved": "26%"}, "mean bond length": {"bar": "missed, with an error in a change of 2.7% among films, against a bar of 2% and 22% for predicting no change", "least_change_taken_as_resolved": "4%"}, "mean coordination number": {"bar": "missed, with an error in a change of 13% (15% among films), against a bar of 10% and 69% for predicting no change", "least_change_taken_as_resolved": "17%"}}}, "known_limit": "In the comparison with measurements, five of nine films with much La or Zr had a calculated κ of 1.6 to 1.8 times the measured one, though two of LaLuO₃ had a third too little. So a rise in κ that comes from adding either may not be real.", "atoms_in_the_cell": {"Ga": 11, "La": 17, "O": 63, "Si": 3, "W": 5}, "density_g_per_cm3": 5.881, "youngs_modulus_gpa": 89.02, "mean_coordination": 5.806, "mean_bond_length_angstrom": 2.222, "formation_energy_ev_per_atom": -2.988, "static_dielectric_constant": 17.148, "refractive_index": 1.967, "tauc_gap_ev": 4.382, "bulk_modulus_gpa": 79.366, "shear_modulus_gpa": 33.898, "electronic_dielectric_constant": 3.743, "hse06_gap_between_levels_at_gamma_ev": 4.444, "failures": [], "structure_from_the_learned_potential": {"cubic_cell_side_angstrom": 11.378, "positions_angstrom": {"Ga": [[7.264, 0.939, 10.135], [6.909, 9.707, 8.807], [4.371, 1.903, 5.382], [2.667, 4.129, 4.903], [0.239, 5.283, 11.244], [5.64, 5.235, 10.157], [5.351, 4.964, 6.578], [8.648, 6.304, 11.32], [7.63, 3.601, 0.351], [6.555, 0.96, 7.108], [1.133, 0.18, 9.079]], "La": [[8.418, 3.987, 8.193], [10.217, 8.093, 2.743], [3.874, 10.525, 0.08], [11.363, 9.524, 6.09], [11.166, 5.892, 6.388], [2.355, 6.252, 2.089], [11.277, 8.61, 10.665], [4.209, 2.398, 9.508], [5.005, 9.917, 3.687], [1.85, 2.341, 1.734], [7.668, 7.144, 5.716], [10.153, 0.352, 0.847], [7.239, 9.074, 0.435], [0.251, 2.188, 6.094], [7.453, 3.595, 4.316], [5.745, 1.629, 1.722], [3.798, 10.13, 7.918]], "O": [[8.738, 7.714, 10.041], [9.579, 9.431, 0.797], [0.013, 10.849, 10.306], [5.344, 6.881, 6.187], [5.669, 4.561, 8.399], [0.933, 8.645, 1.582], [5.519, 9.262, 9.95], [8.0, 10.64, 10.006], [6.913, 4.187, 1.949], [0.151, 6.137, 3.232], [2.433, 8.772, 9.95], [9.553, 4.143, 1.82], [8.149, 6.967, 1.671], [2.944, 0.271, 9.572], [1.636, 6.545, 11.077], [10.236, 3.684, 6.938], [1.311, 6.335, 8.489], [5.804, 8.002, 2.194], [0.767, 4.479, 1.445], [3.563, 7.214, 3.992], [2.246, 3.175, 10.489], [3.538, 7.658, 7.895], [0.665, 1.955, 8.667], [0.859, 4.337, 5.244], [0.922, 11.347, 1.89], [0.103, 2.055, 11.339], [0.821, 9.611, 3.951], [9.548, 10.558, 3.198], [1.405, 10.8, 7.41], [7.377, 1.817, 8.529], [6.628, 5.969, 3.78], [5.887, 10.689, 1.592], [4.724, 1.374, 7.133], [9.105, 6.305, 7.733], [3.937, 5.913, 10.024], [7.301, 4.898, 6.264], [9.569, 4.812, 4.399], [7.895, 8.554, 7.745], [3.083, 9.895, 2.374], [11.25, 4.229, 9.817], [3.697, 1.303, 0.998], [7.543, 1.427, 5.653], [9.875, 7.801, 5.182], [6.134, 10.588, 7.436], [11.298, 2.685, 3.395], [5.505, 0.787, 10.558], [8.48, 4.657, 10.522], [5.847, 3.546, 10.918], [4.931, 0.893, 3.953], [9.963, 0.233, 5.591], [6.584, 6.37, 11.296], [8.041, 1.795, 0.225], [3.895, 9.169, 5.74], [2.594, 2.333, 5.443], [1.667, 7.514, 5.989], [10.428, 6.563, 0.371], [3.413, 5.355, 6.134], [10.561, 8.435, 8.23], [5.219, 3.564, 5.282], [8.116, 1.386, 3.17], [2.853, 4.184, 3.107], [7.367, 10.156, 4.68], [4.651, 5.673, 1.595]], "Si": [[0.711, 2.849, 10.054], [9.122, 7.75, 8.46], [1.453, 9.928, 2.491]], "W": [[8.551, 0.1, 4.396], [2.648, 7.018, 9.4], [10.76, 4.4, 3.06], [6.268, 6.235, 2.031], [3.473, 7.344, 5.758]]}}, "structure_relaxed_by_dft": {"cubic_cell_side_angstrom": 11.322, "positions_angstrom": {"Ga": [[7.266, 0.969, 10.062], [6.887, 9.668, 8.75], [4.349, 1.914, 5.339], [2.691, 4.122, 4.831], [0.209, 5.249, 11.197], [5.595, 5.11, 10.243], [5.33, 4.922, 6.63], [8.557, 6.279, 11.255], [8.242, 3.542, 0.755], [6.546, 0.984, 7.083], [1.065, 0.162, 9.008]], "La": [[8.48, 3.971, 8.219], [10.162, 8.001, 2.743], [3.86, 10.466, 0.013], [11.278, 9.498, 6.011], [11.177, 5.878, 6.372], [2.391, 6.235, 2.022], [11.2, 8.563, 10.626], [4.065, 2.437, 9.453], [5.012, 9.977, 3.591], [1.818, 2.299, 1.657], [7.623, 7.089, 5.695], [10.059, 0.304, 0.942], [7.174, 9.038, 0.43], [0.268, 2.1, 6.067], [7.405, 3.566, 4.318], [5.678, 1.818, 1.496], [3.789, 10.146, 7.812]], "O": [[8.71, 7.672, 9.973], [9.484, 9.36, 0.829], [11.292, 10.786, 10.266], [5.298, 6.809, 6.212], [5.627, 4.46, 8.44], [0.9, 8.566, 1.579], [5.481, 9.212, 9.871], [7.98, 10.591, 9.961], [6.917, 4.142, 1.936], [0.249, 6.125, 3.282], [2.365, 8.746, 9.895], [9.609, 3.974, 1.915], [8.119, 6.893, 1.715], [2.874, 0.273, 9.47], [1.584, 6.514, 10.981], [10.276, 3.679, 6.902], [1.362, 6.176, 8.395], [5.808, 7.974, 2.248], [0.74, 4.465, 1.478], [3.51, 7.1, 3.964], [2.066, 3.211, 10.48], [3.481, 7.702, 7.823], [0.553, 1.941, 8.64], [0.795, 4.322, 4.978], [0.959, 11.275, 1.836], [11.239, 2.067, 11.304], [0.9, 9.592, 3.94], [9.584, 10.466, 3.253], [1.345, 10.864, 7.274], [7.503, 1.803, 8.44], [6.592, 5.898, 3.816], [5.873, 10.686, 1.481], [4.71, 1.388, 7.096], [9.091, 6.269, 7.679], [3.972, 6.0, 9.978], [7.277, 4.825, 6.297], [9.538, 4.795, 4.371], [7.905, 8.544, 7.673], [3.099, 9.772, 2.27], [11.018, 4.216, 9.773], [3.633, 1.288, 0.856], [7.48, 1.42, 5.57], [9.829, 7.743, 5.163], [6.115, 10.545, 7.364], [11.313, 2.567, 3.421], [5.481, 0.799, 10.35], [8.341, 4.572, 10.569], [5.397, 3.473, 11.009], [4.889, 0.995, 3.852], [9.904, 0.269, 5.61], [6.546, 6.36, 11.276], [8.036, 1.767, 0.257], [3.949, 9.123, 5.65], [2.562, 2.355, 5.475], [1.637, 7.541, 5.953], [10.337, 6.512, 0.421], [3.293, 5.338, 6.145], [10.573, 8.374, 8.181], [5.137, 3.609, 5.254], [8.174, 1.386, 3.102], [2.863, 4.102, 3.029], [7.316, 10.102, 4.609], [4.643, 5.643, 1.579]], "Si": [[0.55, 2.838, 10.016], [9.114, 7.721, 8.396], [1.476, 9.853, 2.453]], "W": [[8.52, 0.109, 4.367], [2.629, 6.993, 9.323], [10.883, 4.355, 3.202], [6.261, 6.2, 2.055], [3.447, 7.317, 5.73]]}}, "run_times": ["melt and quench on the learned potential PET-MAD-S 1.6 (with VASP's single points, to correct its pressure), 6 runs (97 to 102 atoms): 5,119 to 8,809 s each on 4 vCPUs (AMD EPYC, Intel Xeon).", "r²SCAN+rVV10 relaxation in VASP, 6 runs (97 to 102 atoms): 1,528 to 4,637 s each on 16 vCPUs (AMD EPYC).", "r²SCAN response to a field in VASP, 4 runs (99 to 102 atoms): 4,231 to 8,732 s each on 16 vCPUs (AMD EPYC).", "r²SCAN+rVV10 force constants in VASP, 4 runs (99 to 102 atoms): 2,482 to 5,078 s each on 16 vCPUs (AMD EPYC, Intel Xeon).", "r²SCAN+rVV10 elastic constants in VASP, 6 runs (97 to 102 atoms): 3,405 to 9,690 s each on 16 vCPUs (AMD EPYC).", "HSE06 levels in VASP, 4 runs (99 to 102 atoms): 513 to 1,253 s each on 16 vCPUs (AMD EPYC).", "r²SCAN optical spectrum in VASP, 4 runs (99 to 102 atoms): 1,418 to 2,580 s each on 16 vCPUs (AMD EPYC)."]}